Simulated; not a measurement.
{"material": "amorphous La₂Si₂O₇", "defect": "Cu in place of Si", "method": "These results are calculated by density functional theory, in the hybrid HSE06 unless a key names another functional. The film is modelled by 6 periodic cells, with no surface, which were chosen from 8 for a low energy, a wide gap and few dangling bonds. First the learned potential PET-MAD-S 1.6 quenched them from the melt at about 70 K/ps, with springs to keep hot anions from pairing. r²SCAN then aged each by keeping whichever of over 100 local disturbances lowered it, and r²SCAN+rVV10 relaxed it to zero stress. Plain r²SCAN then relaxed its atoms once more. Each site is a random Si atom of a cell. The film only relaxes about the defect, and isn't melted or annealed with it, so an impurity that was there during growth may be bonded otherwise. Our plane-wave PAW DFT code relaxed each charge at fixed volume and spin, first in r²SCAN (500 eV) from distorted starts and from the neighbouring charges' structures, and then in HSE06 (450 eV) from the best of those, at Γ. Spin–orbit coupling and zero-point motion are left out. Charged cells have Kumagai and Oba's correction, and vertical levels that of Gake et al., both in our own code, with the film's dielectric constants from perturbation theory in r²SCAN, at Γ in one to three of its cells.", "known_error": "In our tests, mostly on vacancies, H and main-group guests in oxides and nitrides, a site's thermodynamic level in HSE06 moved by 0.05 eV in VASP at the same structures (root mean square), by 0.2 in a cell four times as large, and by 0.2 with 60% more starts, which moved a mean of six sites by 0.1. Most hardly moved, and a few by 1 eV or more. Those starts moved HSE06's vertical levels by 0.4 eV, and formation energies in both HSE06 and r²SCAN by 0.2, apart from two sites in Si₃N₄. Where we compared them, HSE06's gaps of such cells lay from about 1.5 eV under measured ones (SiO₂ and AlN) to about 1 over (Nb₂O₅), so whether a level near an edge is in a real film's gap isn't settled.", "check_against_measurements": "In HSE06, eleven vertical levels in amorphous oxides were 0.9 eV from measured absorption, photoemission and detrapping energies (root mean square), which misses our bar of 0.6, though an absorption also has the attraction that these leave out. The error in a change was 1.2 eV, against 2.1 for predicting none. HSE06's thermodynamic levels in two silicate glasses failed against redox potentials in melts: under 80% of pairs were in order, and changes were worse than predicting none. A melt compensates each charge and these cells don't, and the errors follow the defect's charge, by about 1 eV for each unit.", "definitions": "A level is the Fermi level at which two relaxed charges are equal in energy, whatever barrier lies between them. A vertical level keeps the atoms of its first charge, and has no attraction between electron and hole. Each method's edges are its own highest filled and lowest empty levels of the same cell with nothing added. They can be tail states, and they and the film's own traps can lie on the miscoordinated atoms that a fast quench leaves. U is the level at which a charge gains an electron less that at which it loses one. It is given only at sites where every carrier is on or beside the defect, and the spin on the Cu changes in both steps with no bond between anions made or broken, so its mean needn't be the difference of the mean levels. A carrier counts as spread if under about half of it lies in a sphere of 15 atoms' volume. So small a cell can't hold a shallow, hydrogen-like state. A state with no unpaired electron is spin-restricted. Each method has its own state of each charge, which is the lowest that it found, except that one with a spread carrier has to be 0.7 eV lower to count, and one with a carrier trapped elsewhere 0.5 eV. Charges that weren't tried can be lower, as the film itself can trap further carriers. A bond is any contact within 0.45 Å of the covalent radii's sum that no third atom bridges at over 80°. Formation energies have the Fermi level at the method's own valence edge, and exchange atoms with fcc Cu and Si. They leave out what the glass itself gained, where undoing the defect shows a gain. If the Cu held all the change, its formal valence would be the charge plus 4. An atom's spin or share is that in its Voronoi cell.", "charges_tried": ["0", "−1", "−2", "−3"], "site": "6 of 6", "place_angstrom": [7.05, 6.28, 0.76], "bonds_of_the_Si_that_was_there_in_r2scan": "O at 1.60, O at 1.62, O at 1.64, O at 1.65 Å", "the_host_cells_atoms_by_number_of_bonds_in_r2scan": {"La": {"6": 3, "7": 9, "8": 8}, "O": {"2": 5, "3": 45, "4": 20}, "Si": {"4": 20}}, "structure_before_relaxing_made_from_the_r2scan_host": {"lattice_angstrom": [[11.977, -0.311, 0.285], [-0.309, 11.547, -0.32], [0.277, -0.315, 11.584]], "positions_angstrom": {"La1": [6.48, 7.74, 9.42], "La2": [6.66, 2.02, 5.07], "La3": [6.73, 9.96, 1.28], "La4": [5.47, 8.17, 4.59], "La5": [9.79, 0.38, -0.18], "La6": [0.75, 9.2, 0.28], "La7": [9.28, 1.43, 8.03], "La8": [9.36, 7.27, 3.29], "La9": [0.95, -0.21, 9.03], "La10": [10.35, 4.17, 1.32], "La11": [0.18, 10.12, 3.99], "La12": [3.38, 5.8, 7.99], "La13": [4.55, 1.27, 8.06], "La14": [1.19, 6.81, 2.99], "La15": [9.71, 8.81, 7.21], "La16": [10.14, 1.26, 3.69], "La17": [2.3, 3.26, 2.92], "La18": [10.43, 4.46, 5.61], "La19": [10.85, 5.68, 9.47], "La20": [4.13, 1.22, 0.53], "O21": [10.9, 0.72, 9.35], "O22": [4.3, 6.11, 5.93], "O23": [7.11, 6.42, 4.7], "O24": [6.88, 0.84, 7.22], "O25": [5.88, 3.31, 6.88], "O26": [1.76, 9.28, 9.64], "O27": [8.2, 0.31, 10.0], "O28": [4.76, 9.42, 2.6], "O29": [12.27, -0.19, 2.82], "O30": [6.24, 9.87, 10.7], "O31": [9.47, 3.77, 10.65], "O32": [1.03, 2.46, 6.84], "O33": [11.06, 7.54, 11.03], "O34": [10.6, 5.21, 3.43], "O35": [10.61, 9.65, 9.42], "O36": [6.36, 10.16, 8.28], "O37": [7.37, 7.7, 7.06], "O38": [9.0, 10.79, 2.36], "O39": [4.6, 4.47, 3.8], "O40": [3.07, 10.6, 7.9], "O41": [2.05, 1.42, 4.75], "O42": [12.03, 2.73, 4.66], "O43": [4.12, 8.09, 8.87], "O44": [1.0, 4.77, 1.53], "O45": [1.9, 1.77, 1.2], "O46": [6.54, 0.85, 1.4], "O47": [1.96, 8.95, 2.43], "O48": [4.11, 1.54, 3.18], "O49": [1.06, 5.03, 7.97], "O50": [8.48, 10.72, 6.93], "O51": [2.17, 5.01, 4.57], "O52": [11.52, 7.1, 7.72], "O53": [6.55, 3.22, 2.64], "O54": [7.26, 5.24, 10.86], "O55": [7.47, 9.0, 3.43], "O56": [11.27, 1.8, 1.48], "O57": [9.02, 2.71, 5.3], "O58": [3.42, 3.42, 8.47], "O59": [4.2, 3.59, 1.38], "O60": [4.5, 0.99, 5.71], "O61": [8.79, 9.69, -0.13], "O62": [8.8, 2.25, 1.72], "O63": [9.44, 6.7, 5.76], "O64": [9.03, 7.57, 9.39], "O65": [5.59, 0.6, 10.04], "O66": [7.43, 3.43, 8.99], "O67": [1.95, 6.67, 11.94], "O68": [12.51, -0.58, 11.76], "O69": [2.17, 8.09, 7.31], "O70": [0.2, 9.83, 6.65], "O71": [2.98, 1.52, 10.12], "O72": [0.68, 7.87, 5.06], "O73": [5.75, 5.52, 8.5], "O74": [10.85, 3.44, 7.93], "O75": [9.69, 9.52, 4.64], "O76": [3.6, 6.93, 3.56], "O77": [2.86, 10.77, 3.8], "O78": [0.92, 2.81, 9.33], "O79": [5.92, 5.64, 1.75], "O80": [5.99, 10.03, 5.71], "O81": [2.6, 4.29, 10.76], "O82": [3.07, 10.71, 0.98], "O83": [12.04, 4.78, 11.23], "O84": [7.89, 5.05, 6.98], "O85": [8.52, 6.01, 1.39], "O86": [11.41, 8.09, 2.69], "O87": [8.15, 0.09, 4.7], "O88": [11.52, 0.4, 5.7], "O89": [6.63, 7.78, 0.38], "O90": [7.19, 2.75, 11.6], "Si91": [0.62, 1.9, 5.38], "Si92": [2.9, 9.1, 8.48], "Si93": [7.22, 2.29, 1.43], "Si94": [6.64, 4.35, 7.83], "Si95": [7.87, 3.77, 10.53], "Si96": [0.68, 8.25, 6.63], "Si97": [6.78, -0.47, 9.98], "Si98": [7.84, 6.48, 6.12], "Si99": [3.25, 9.93, 2.38], "Si100": [8.46, 10.24, 3.81], "Si101": [5.3, 4.27, 2.32], "Si102": [0.5, 1.01, 1.19], "Si103": [1.53, 5.15, 11.66], "Si104": [9.93, 8.52, 10.4], "Si105": [0.46, 3.54, 7.94], "Si106": [3.66, 5.65, 4.53], "Si107": [6.85, 10.77, 6.81], "Si108": [3.55, 0.76, 4.46], "Si109": [2.51, 3.01, 9.75], "Cu110": [7.05, 6.28, 0.76]}}, "gap_in_hse06_ev": 5.77, "gap_in_r2scan_ev": 4.46, "levels": [{"charges": "0/−1", "above_valence_edge_in_hse06_ev": 0.86, "below_conduction_edge_in_hse06_ev": 4.9, "above_valence_edge_in_r2scan_ev": 0.28}, {"charges": "−1/−2", "above_valence_edge_in_hse06_ev": 1.62, "below_conduction_edge_in_hse06_ev": 4.15, "above_valence_edge_in_r2scan_ev": 1.18, "notes_on_hse06": ["Here the spin changes on the atoms beside the Cu, and hardly on the Cu itself."]}, {"charges": "−2/−3", "above_valence_edge_in_hse06_ev": 4.12, "below_conduction_edge_in_hse06_ev": 1.64, "above_valence_edge_in_r2scan_ev": 3.18}], "vertical_levels": [{"from_charge": "0", "to_charge": "−1", "above_valence_edge_in_hse06_ev": 2.28, "below_conduction_edge_in_hse06_ev": 3.49}, {"from_charge": "−1", "to_charge": "−2", "above_valence_edge_in_hse06_ev": 3.21, "below_conduction_edge_in_hse06_ev": 2.56}, {"from_charge": "−2", "to_charge": "−1", "above_valence_edge_in_hse06_ev": 0.28, "below_conduction_edge_in_hse06_ev": 5.49}, {"from_charge": "−2", "to_charge": "−3", "above_valence_edge_in_hse06_ev": 5.51, "below_conduction_edge_in_hse06_ev": 0.26}, {"from_charge": "−3", "to_charge": "−2", "above_valence_edge_in_hse06_ev": 2.43, "below_conduction_edge_in_hse06_ev": 3.34}], "gained_by_the_glass_itself_in_hse06_ev": 0.03, "gained_by_the_glass_itself_in_r2scan_ev": 0.08, "states_in_hse06": [{"charge": "0", "unpaired_electrons": 1, "carriers": "on or beside the defect", "lowest_of_the_charges_tried_at_fermi_levels": "below 0.86 eV", "formation_energy_in_r2scan_ev": 9.44, "bonds_of_the_added_Cu": "O at 1.77, O at 1.80, O at 1.84, O at 1.86 Å", "atoms_with_most_spin": [{"atom": "O89", "spin": 0.98, "from_the_added_atom_angstrom": 1.8, "bonds": "Cu at 1.80, La at 2.58, La at 3.14 Å"}], "other_minima": [{"uncorrected_energy_over_this_in_hse06_ev": -0.24, "unpaired_electrons": 1, "carriers": "some trapped elsewhere in the film"}, {"uncorrected_energy_over_this_in_hse06_ev": 0.1, "unpaired_electrons": 3}, {"uncorrected_energy_over_this_in_hse06_ev": 0.16, "unpaired_electrons": 1}], "unpaired_electrons_tried_in_either_method": [1, 3], "starts": {"HSE06": 7, "r²SCAN": 22}, "largest_force_ev_per_angstrom": 0.026, "relaxed_positions_of_atoms_that_moved_over_0.15_angstrom": {"La1": [6.38, 7.74, 9.19], "La3": [6.54, 10.19, 1.29], "La4": [5.71, 7.93, 4.38], "La5": [9.84, 0.7, -0.42], "La6": [0.59, 9.3, 0.17], "La7": [9.14, 1.57, 7.87], "La8": [9.44, 6.93, 3.44], "La9": [0.85, -0.2, 8.83], "La10": [10.59, 4.02, 1.45], "La11": [-0.06, 10.11, 3.74], "La14": [1.32, 6.92, 2.75], "La16": [9.97, 1.3, 3.87], "La18": [11.59, 4.98, 5.8], "La19": [10.52, 5.8, 9.62], "La20": [4.24, 1.44, 0.53], "O21": [10.9, 0.74, 9.06], "O23": [7.35, 6.24, 4.78], "O24": [6.72, 0.67, 7.11], "O25": [5.89, 3.2, 7.05], "O28": [4.85, 9.26, 2.64], "O29": [12.73, -0.62, 2.35], "O30": [6.4, 9.75, 10.63], "O31": [9.61, 2.95, 10.72], "O32": [0.9, 2.17, 6.91], "O33": [10.84, 7.65, 11.1], "O34": [11.04, 5.22, 3.48], "O37": [7.55, 7.52, 7.09], "O38": [9.9, 10.62, 2.91], "O39": [4.53, 4.52, 3.92], "O44": [1.14, 4.81, 1.35], "O46": [6.6, 1.02, 1.4], "O47": [2.12, 9.02, 2.1], "O49": [1.19, 4.82, 7.49], "O53": [6.54, 3.31, 2.79], "O54": [8.3, 5.24, 10.76], "O55": [7.75, 8.83, 2.94], "O56": [11.35, 1.68, 1.71], "O57": [8.73, 2.21, 5.57], "O59": [4.27, 3.83, 1.47], "O61": [8.78, 10.0, 0.02], "O62": [8.83, 2.33, 1.9], "O63": [9.63, 6.38, 5.91], "O64": [8.85, 7.82, 9.51], "O65": [5.57, 0.44, 10.04], "O66": [7.45, 3.35, 9.16], "O67": [1.85, 6.78, 11.78], "O68": [12.52, -0.31, 11.49], "O70": [0.07, 9.72, 6.58], "O71": [3.13, 1.7, 10.19], "O72": [0.58, 7.59, 5.11], "O73": [5.72, 5.42, 8.65], "O75": [9.45, 9.1, 4.83], "O79": [6.06, 5.88, 2.18], "O80": [6.18, 9.73, 5.62], "O81": [2.59, 4.51, 10.51], "O82": [3.74, 10.86, 1.02], "O84": [7.88, 4.92, 7.17], "O85": [8.7, 5.42, 1.69], "O87": [7.99, -0.22, 4.12], "O88": [11.53, 0.29, 5.52], "O89": [6.27, 7.31, 0.06], "O90": [7.19, 3.01, 11.8], "Si93": [7.27, 2.46, 1.57], "Si94": [6.62, 4.26, 7.99], "Si95": [8.15, 3.6, 10.62], "Si98": [8.04, 6.24, 6.22], "Si99": [3.42, 9.95, 2.31], "Si100": [8.63, 9.99, 3.71], "Si101": [5.35, 4.44, 2.49], "Si102": [0.61, 0.97, 1.09], "Si103": [1.49, 5.26, 11.49], "Si104": [9.78, 8.75, 10.5], "Si107": [6.86, 10.66, 6.71], "Cu110": [7.28, 6.03, 0.82]}}, {"charge": "−1", "unpaired_electrons": 2, "carriers": "on or beside the defect", "lowest_of_the_charges_tried_at_fermi_levels": "above 0.86 eV and below 1.62 eV", "formation_energy_in_r2scan_ev": 9.73, "correction_included_in_hse06_ev": 0.06, "bonds_of_the_added_Cu": "O at 1.85, O at 1.88, O at 1.95, O at 2.03 Å", "atoms_with_most_spin": [{"atom": "O89", "spin": 0.96, "from_the_added_atom_angstrom": 1.9, "bonds": "Cu at 1.85, La at 2.53, La at 2.74 Å"}, {"atom": "Cu110", "spin": 0.8}], "other_minima": [{"uncorrected_energy_over_this_in_hse06_ev": 0.2, "unpaired_electrons": 0}], "unpaired_electrons_tried_in_either_method": [0, 2], "starts": {"HSE06": 2, "r²SCAN": 28}, "largest_force_ev_per_angstrom": 0.043, "relaxed_positions_of_atoms_that_moved_over_0.15_angstrom": {"La1": [6.41, 7.74, 9.27], "La3": [6.59, 10.17, 1.26], "La4": [5.73, 7.88, 4.3], "La5": [9.85, 0.77, -0.43], "La6": [0.62, 9.31, 0.19], "La7": [9.14, 1.57, 7.85], "La8": [9.46, 6.93, 3.44], "La9": [0.87, -0.19, 8.85], "La10": [10.58, 4.08, 1.48], "La11": [-0.07, 10.12, 3.76], "La14": [1.31, 6.92, 2.78], "La16": [9.96, 1.31, 3.87], "La18": [11.6, 5.0, 5.83], "La19": [10.47, 5.82, 9.69], "La20": [4.24, 1.44, 0.53], "O21": [10.92, 0.77, 9.04], "O23": [7.36, 6.24, 4.82], "O24": [6.7, 0.65, 7.06], "O25": [5.87, 3.21, 7.02], "O27": [8.2, 0.3, 9.85], "O28": [4.86, 9.28, 2.61], "O29": [12.73, -0.61, 2.36], "O30": [6.4, 9.81, 10.62], "O31": [9.58, 2.95, 10.68], "O32": [0.94, 2.17, 6.92], "O33": [10.86, 7.71, 11.12], "O34": [11.1, 5.24, 3.54], "O35": [10.56, 9.79, 9.46], "O37": [7.59, 7.5, 7.16], "O38": [9.9, 10.63, 2.93], "O39": [4.47, 4.48, 3.93], "O44": [1.14, 4.83, 1.36], "O46": [6.61, 1.04, 1.38], "O47": [2.14, 9.0, 2.1], "O49": [1.21, 4.82, 7.5], "O51": [2.03, 5.1, 4.56], "O52": [11.53, 7.01, 7.85], "O53": [6.5, 3.31, 2.79], "O54": [8.26, 5.24, 10.61], "O55": [7.77, 8.83, 2.97], "O56": [11.34, 1.67, 1.73], "O57": [8.71, 2.23, 5.56], "O59": [4.24, 3.81, 1.48], "O61": [8.81, 10.06, 0.03], "O62": [8.81, 2.38, 1.92], "O63": [9.65, 6.38, 5.95], "O64": [8.87, 7.88, 9.55], "O66": [7.39, 3.28, 9.13], "O67": [1.87, 6.79, 11.78], "O68": [12.51, -0.3, 11.5], "O71": [3.11, 1.69, 10.19], "O72": [0.59, 7.62, 5.15], "O73": [5.71, 5.41, 8.65], "O75": [9.48, 9.12, 4.86], "O79": [5.98, 5.88, 2.21], "O80": [6.21, 9.67, 5.61], "O81": [2.59, 4.51, 10.53], "O82": [3.69, 10.86, 1.0], "O84": [7.88, 4.89, 7.18], "O85": [8.92, 5.57, 1.65], "O87": [8.0, -0.21, 4.15], "O88": [11.5, 0.31, 5.55], "O89": [6.46, 7.67, 0.16], "O90": [7.19, 3.05, 11.8], "Si93": [7.26, 2.49, 1.56], "Si94": [6.61, 4.24, 7.99], "Si95": [8.12, 3.62, 10.57], "Si98": [8.06, 6.23, 6.26], "Si99": [3.42, 9.95, 2.3], "Si100": [8.63, 10.0, 3.75], "Si101": [5.31, 4.46, 2.49], "Si103": [1.5, 5.27, 11.5], "Si104": [9.81, 8.8, 10.52], "Si106": [3.55, 5.68, 4.64], "Si107": [6.85, 10.63, 6.69], "Cu110": [7.33, 6.18, 0.84]}}, {"charge": "−2", "unpaired_electrons": 1, "carriers": "on or beside the defect", "lowest_of_the_charges_tried_at_fermi_levels": "above 1.62 eV and below 4.12 eV", "formation_energy_in_r2scan_ev": 10.91, "correction_included_in_hse06_ev": 0.36, "bonds_of_the_added_Cu": "O at 1.87, O at 1.92, O at 1.95, O at 2.11 Å", "atoms_with_most_spin": [{"atom": "Cu110", "spin": 0.76}], "unpaired_electrons_tried_in_either_method": [1], "starts": {"HSE06": 1, "r²SCAN": 14}, "largest_force_ev_per_angstrom": 0.009, "relaxed_positions_of_atoms_that_moved_over_0.15_angstrom": {"La3": [6.6, 9.89, 1.17], "La4": [5.67, 7.89, 4.31], "La5": [9.84, 0.76, -0.42], "La6": [0.69, 9.32, 0.21], "La7": [9.14, 1.56, 7.87], "La8": [9.41, 6.91, 3.44], "La9": [0.86, -0.2, 8.85], "La10": [10.53, 4.08, 1.47], "La11": [-0.08, 10.07, 3.77], "La14": [1.25, 6.87, 2.8], "La16": [9.98, 1.29, 3.87], "La18": [11.57, 4.98, 5.85], "La19": [10.44, 5.81, 9.71], "La20": [4.23, 1.34, 0.53], "O21": [10.92, 0.78, 9.06], "O23": [7.31, 6.27, 4.85], "O24": [6.72, 0.63, 7.07], "O25": [5.87, 3.16, 7.0], "O29": [12.68, -0.61, 2.38], "O31": [9.58, 2.99, 10.69], "O32": [0.91, 2.17, 6.94], "O33": [10.94, 7.72, 11.13], "O34": [11.06, 5.21, 3.55], "O37": [7.62, 7.46, 7.24], "O38": [9.85, 10.61, 2.94], "O39": [4.45, 4.45, 3.91], "O42": [11.97, 2.73, 4.81], "O44": [1.12, 4.8, 1.36], "O47": [2.04, 8.97, 2.24], "O49": [1.22, 4.81, 7.49], "O51": [2.02, 5.06, 4.55], "O52": [11.53, 6.99, 7.86], "O53": [6.5, 3.27, 2.78], "O54": [8.21, 5.24, 10.55], "O55": [7.73, 8.83, 3.06], "O56": [11.33, 1.66, 1.72], "O57": [8.76, 2.24, 5.57], "O59": [4.25, 3.76, 1.46], "O61": [8.85, 10.06, 0.0], "O62": [8.79, 2.32, 1.91], "O63": [9.62, 6.35, 5.94], "O64": [8.95, 7.85, 9.55], "O66": [7.39, 3.24, 9.12], "O67": [1.88, 6.77, 11.81], "O68": [12.51, -0.32, 11.51], "O70": [0.1, 9.71, 6.61], "O71": [3.1, 1.67, 10.19], "O72": [0.58, 7.58, 5.16], "O73": [5.7, 5.36, 8.65], "O75": [9.5, 9.11, 4.89], "O79": [5.98, 5.85, 2.21], "O80": [6.23, 9.64, 5.64], "O81": [2.59, 4.5, 10.54], "O82": [3.4, 10.78, 0.96], "O84": [7.86, 4.85, 7.16], "O85": [8.9, 5.59, 1.61], "O87": [8.02, -0.19, 4.31], "O88": [11.57, 0.28, 5.52], "O89": [6.46, 7.81, 0.14], "O90": [7.19, 3.02, 11.79], "Si93": [7.23, 2.43, 1.55], "Si94": [6.6, 4.2, 7.98], "Si95": [8.1, 3.62, 10.57], "Si98": [8.03, 6.23, 6.29], "Si100": [8.61, 10.0, 3.81], "Si101": [5.32, 4.43, 2.47], "Si103": [1.49, 5.26, 11.5], "Si104": [9.87, 8.79, 10.52], "Si106": [3.53, 5.65, 4.62], "Si107": [6.87, 10.61, 6.71], "Cu110": [7.29, 6.28, 0.84]}}, {"charge": "−3", "unpaired_electrons": 0, "carriers": "on or beside the defect", "lowest_of_the_charges_tried_at_fermi_levels": "above 4.12 eV", "formation_energy_in_r2scan_ev": 14.09, "correction_included_in_hse06_ev": 0.95, "bonds_of_the_added_Cu": "O at 1.85, O at 1.87 Å", "unpaired_electrons_tried_in_either_method": [0, 2], "starts": {"HSE06": 1, "r²SCAN": 14}, "largest_force_ev_per_angstrom": 0.042, "relaxed_positions_of_atoms_that_moved_over_0.15_angstrom": {"La4": [5.67, 7.82, 4.15], "La5": [9.86, 0.82, -0.46], "La6": [0.75, 9.36, 0.21], "La7": [9.14, 1.55, 7.83], "La8": [9.4, 6.94, 3.42], "La9": [0.89, -0.17, 8.84], "La10": [10.55, 4.11, 1.49], "La11": [-0.1, 10.1, 3.79], "La12": [3.38, 5.81, 8.15], "La14": [1.23, 6.88, 2.83], "La16": [9.97, 1.34, 3.87], "La18": [11.56, 5.0, 5.87], "La19": [10.47, 5.88, 9.76], "La20": [4.24, 1.37, 0.54], "O21": [10.94, 0.79, 9.01], "O22": [4.15, 5.98, 6.07], "O23": [7.34, 6.32, 4.89], "O24": [6.69, 0.59, 7.01], "O25": [5.86, 3.15, 6.99], "O27": [8.21, 0.3, 9.82], "O29": [12.68, -0.59, 2.39], "O31": [9.56, 2.91, 10.68], "O32": [0.96, 2.21, 6.92], "O33": [11.0, 7.81, 11.14], "O34": [11.06, 5.23, 3.58], "O35": [10.63, 9.83, 9.43], "O37": [7.66, 7.44, 7.32], "O38": [9.84, 10.65, 2.97], "O39": [4.34, 4.4, 3.97], "O42": [11.95, 2.74, 4.81], "O44": [1.13, 4.83, 1.38], "O46": [6.56, 1.1, 1.36], "O47": [2.07, 8.95, 2.22], "O49": [1.2, 4.84, 7.56], "O51": [1.94, 5.06, 4.59], "O52": [11.54, 7.04, 7.87], "O53": [6.47, 3.36, 2.8], "O54": [8.32, 5.21, 10.3], "O55": [7.75, 8.87, 3.09], "O56": [11.31, 1.66, 1.7], "O57": [8.73, 2.26, 5.56], "O59": [4.22, 3.81, 1.5], "O61": [8.91, 10.14, 0.01], "O62": [8.77, 2.43, 1.97], "O63": [9.64, 6.36, 5.97], "O64": [8.97, 7.92, 9.59], "O66": [7.35, 3.18, 9.1], "O67": [1.9, 6.77, 11.79], "O68": [12.53, -0.3, 11.5], "O71": [3.1, 1.65, 10.19], "O72": [0.59, 7.62, 5.17], "O73": [5.7, 5.34, 8.67], "O75": [9.52, 9.14, 4.91], "O76": [3.47, 6.94, 3.76], "O79": [5.82, 5.96, 2.43], "O80": [6.26, 9.56, 5.62], "O81": [2.6, 4.47, 10.56], "O82": [3.31, 10.82, 0.93], "O84": [7.84, 4.84, 7.14], "O85": [9.08, 5.69, 1.52], "O87": [8.02, -0.15, 4.33], "O88": [11.53, 0.31, 5.57], "O89": [6.48, 7.93, 0.16], "O90": [7.22, 3.15, 11.79], "Si93": [7.22, 2.55, 1.55], "Si94": [6.6, 4.18, 7.98], "Si95": [8.13, 3.63, 10.51], "Si98": [8.05, 6.24, 6.32], "Si100": [8.61, 10.04, 3.86], "Si101": [5.25, 4.5, 2.54], "Si103": [1.51, 5.26, 11.51], "Si104": [9.92, 8.86, 10.54], "Si106": [3.46, 5.63, 4.69], "Si107": [6.85, 10.57, 6.68], "Cu110": [7.63, 6.66, 0.86]}}]}